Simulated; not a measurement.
{"formula": "TbRu2Ge2", "space_group": "I4/mmm", "property": "plasma frequency and Fermi velocity", "method": {"name": "r²SCAN", "program": "Our DFT code and BoltzTraP2 26.3.1", "known_error": "In our tests on 28 metals, its plasma frequencies missed the measured ones by 13% in the median and were mostly too high, most of all in the magnets Fe and FeSn, at 1.7 and 2.6 times the measured."}, "notes": ["BoltzTraP2 interpolated the bands from 210 irreducible k-points. The sums over the Fermi surface are at 300 K, without spin–orbit coupling. The plasma frequency is Drude's, unscreened. All electrons are taken to have one mean free path λ, which isn't calculated. Correlations that make electrons heavier are left out.", "The remaining notes are on the crystal's structure and ground state.", "Tb is calculated as trivalent, with its 4f electrons held in the core, so their moment and levels are left out. Its PAW file is pslibrary's, regenerated with an added f projector that was set by agreement with VASP."], "structure": {"cell": {"a": 4.24, "c": 9.809}, "sites": [["Tb", "2a", 0, 0, 0], ["Ru", "4d", 0, 0.5, 0.25], ["Ge", "4e", 0, 0, 0.369]], "relaxed_in": "r²SCAN", "starting_structure": "a measured one from the Crystallography Open Database"}, "values": {"plasma_frequency_eV": 4.44, "rms_fermi_velocity_1e5_m_per_s": 5.65, "resistivity_times_mean_free_path_1e-16_ohm_m2": 14.9, "lowest_plasma_frequency_eV": 3.81, "highest_plasma_frequency_eV": 5.49, "resistivity_times_mean_free_path_along_best_axis_1e-16_ohm_m2": 10.3, "resistivity_times_mean_free_path_along_worst_axis_1e-16_ohm_m2": 19.4}, "ground_state": {"method": "r²SCAN", "program": "our DFT code", "energy_above_hull_meV_per_atom": 0, "magnetic_order_without_4f_moments": "none"}, "notes_on_the_results": {"notes": ["The plasma frequency is 3.81 eV in the ab plane and 5.49 along c, with a root mean square of 4.44. On their own k-mesh, these sums have 0.42 states per eV and atom at the Fermi level.", "The resistivity times λ is 19.4 × 10⁻¹⁶ Ω m² in the ab plane and 10.3 along c, with a harmonic mean of 14.9."]}, "run_times": {"this_property": ["Our DFT code, r²SCAN single point with band energies, 3 runs (5 atoms, 512 k-points): from 12 s (bands at 89 k-points) to 15 s (bands at 320 k-points) on 4 vCPUs (AMD EPYC), summing to 42 s.", "BoltzTraP2, band interpolation and Boltzmann transport, 2 runs (5 atoms, 5 bands): 7 s (210 irreducible k-points) and 8 s (89 irreducible k-points) on 4 vCPUs (AMD EPYC).", "Together these used 3.8 vCPU-minutes."]}}